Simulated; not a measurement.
{"material": "amorphous Al₂Si₂O₇ on monolayer WS₂", "family": "amorphous insulators on monolayer channels", "design": {"channel": "WS2", "host": "Al", "guest": "Si", "share": 0.5, "nitrogen": 0}, "what": "one periodic stack of amorphous Al₂Si₂O₇ and monolayer WS₂, with two interfaces", "formula": "Al24W12H8O88S24Si24", "method": "A stack is periodic, with one perfect trigonal prismatic sheet of 12 formula units between the two faces of a film of the insulator. The film was melted and quenched alone by the learned potential PET-MAD, with every mass set to 25 u, and four hydrogens on each face, which extra anions balance (two H₂O in an oxide). Restraints kept it within 21 Å, the anions apart, and each hydrogen on an anion near its face. That potential, with D3's dispersion, laid the sheet on the film and set the stack's height. Then r²SCAN+rVV10 relaxed its atoms for up to about eight steps at Γ, and r²SCAN at one other k-point lined up the sheet and the film's middle by the potentials at their atoms. The insulator's edges are medians over 6 cells of the glass alone, which PET-MAD quenched and r²SCAN relaxed. They are from PBE0 with 1/ε∞ of exact exchange, in one snapshot of PET-MAD's zero-point and 300 K vibrations. The sheet is cut from the 2H crystal, as r²SCAN+rVV10 relaxes that. Its edges are the free sheet's in HSE06, each moved as spin–orbit coupling moves r²SCAN's. The code is our DFT code, but for the crystal, the spin–orbit shifts and the glass's ε∞, which are VASP's.", "check_against_measurements": {"summary": "This method failed its check, against 20 barriers for holes by photoemission on MoS₂ and WS₂ of one or more layers. A change of insulator was 1.31 eV off (root mean square), where 0.5 was allowed and predicting no change gives 1.28. The values were 1.0 eV off, and the worst, one each of TiO₂ and ZnO, 2.5 eV. Three changes of channel on silica were 0.95 eV off, against 0.57. Six conduction edges by internal photoemission were from 0.4 eV too low to 1.4 eV too high. These figures are from before hydrogen was tethered to the anions in the melt. The channel's gap, which the barrier for electrons subtracts, is unchecked, as are the density, the permittivity and the bonds.", "properties": {}}, "caveats": ["The barriers rest on the dipoles of the film's faces, which the potential and the assumed amount of hydrogen set, and the standard errors leave that out. The potential feels no long-range field, and nothing keeps a film unpolarised. So a stack's barriers are for the film's middle, between faces whose own can differ by 2 eV. An insulator that is grown on a sheet may meet it quite differently, and its screening of the sheet's gap isn't included.", "A stack has a gap if r²SCAN gives it over 0.3 eV at its one k-point. The others are averaged in, and the mean is unsound if they are the majority.", "By our own rule, a cell is partly crystallised if its cations' strongest Bragg peak is over half a perfect crystal's. Glassy ones have 0.15 to 0.4 of it, and some lie between.", "The hybrid's gaps of these glasses can miss those of real films by about 2 eV either way. Silica's is 9.9 eV against a measured 8.9 (Afanas'ev and Stesmans, 2000).", "The quick quench leaves defects in some films, such as molecules of water, or silicon with under four anions."], "against_photoemission": "This very pair wasn't compared. In the check's Al₂O₃ on monolayer WS₂, the barrier for holes is 0.32 eV above one group's measured value. In the check's SiO₂ on monolayer WS₂, the barrier for holes is 0.97 eV above one group's measured value. In the check's SiO₂ on multilayer WS₂, the insulator's conduction edge over the channel's valence edge is 0.59 eV above one group's measured value, and the barrier for holes is 0.85 eV above one group's measured value. This design may miss by another amount.", "this_stack": {"electron_barrier_ev": 1.807, "hole_barrier_ev": 4.657, "r2scan_gap_at_one_k_point_ev": 2.471}, "mean_of_all_stacks": {"electron_barrier_ev": 2.26, "hole_barrier_ev": 4.204, "percent_with_a_gap": 100.0}, "partly_crystallised": false, "strongest_bragg_peak_of_the_cations": 0.253, "closest_pair_across_without_hydrogen": {"atoms": "S–O", "angstrom": 2.95}, "hydrogens_on_no_anion": 0, "oxygens_with_two_or_more_hydrogens": 1, "silicons_with_under_four_anions": 0, "quench_ps": 13.8, "structure_from_learned_potential": {"lattice_angstrom": [[10.97, 0.0, 0.0], [-5.485, 9.5, 0.0], [0.0, 0.0, 27.227]], "sites_fractional": [["W", 0.1658, 0.6716, 0.0542], ["S", 0.8326, 0.3378, 0.9971], ["S", 0.8333, 0.3385, 0.1113], ["W", 0.3327, 0.0045, 0.0546], ["S", 0.0003, 0.6724, 0.9966], ["S", 0.9995, 0.6717, 0.1115], ["W", 0.1672, 0.1721, 0.0544], ["S", 0.8337, 0.8392, 0.9969], ["S", 0.8332, 0.8387, 0.1116], ["W", 0.3337, 0.5055, 0.0545], ["S", 0.0, 0.1706, 0.997], ["S", 0.0002, 0.1723, 0.1116], ["W", 0.4988, 0.8376, 0.055], ["S", 0.1665, 0.5046, 0.9967], ["S", 0.1654, 0.5042, 0.1111], ["W", 0.5006, 0.3386, 0.0541], ["S", 0.1664, 0.0052, 0.9975], ["S", 0.1662, 0.0053, 0.1119], ["W", 0.667, 0.6715, 0.0542], ["S", 0.3343, 0.3402, 0.9976], ["S", 0.3344, 0.3391, 0.1112], ["W", 0.8327, 0.0048, 0.0544], ["S", 0.4998, 0.6723, 0.9971], ["S", 0.5003, 0.6713, 0.1118], ["W", 0.6657, 0.1707, 0.0544], ["S", 0.3332, 0.8381, 0.9971], ["S", 0.3317, 0.8374, 0.1119], ["W", 0.8333, 0.5057, 0.054], ["S", 0.4994, 0.1709, 0.9969], ["S", 0.4999, 0.1719, 0.1116], ["W", 0.9997, 0.838, 0.0544], ["S", 0.6666, 0.505, 0.9965], ["S", 0.6666, 0.505, 0.1115], ["W", 0.9996, 0.3376, 0.054], ["S", 0.6646, 0.0028, 0.9978], ["S", 0.6664, 0.0052, 0.1121], ["O", 0.0253, 0.0624, 0.8443], ["O", 0.4195, 0.0471, 0.7577], ["O", 0.6374, 0.1385, 0.6963], ["O", 0.5969, 0.5714, 0.429], ["O", 0.788, 0.7169, 0.7133], ["Al", 0.2402, 0.8961, 0.7387], ["O", 0.8714, 0.0056, 0.566], ["O", 0.6824, 0.1948, 0.3078], ["O", 0.9348, 0.9574, 0.6622], ["O", 0.6152, 0.4142, 0.3532], ["Si", 0.7558, 0.6746, 0.4657], ["Al", 0.7373, 0.1462, 0.8487], ["Al", 0.5172, 0.1633, 0.2881], ["Si", 0.1633, 0.0716, 0.8691], ["Al", 0.7392, 0.684, 0.7743], ["Si", 0.074, 0.0457, 0.7002], ["O", 0.1645, 0.9707, 0.702], ["Al", 0.9575, 0.0771, 0.3371], ["O", 0.2849, 0.331, 0.2181], ["Si", 0.3925, 0.5184, 0.796], ["O", 0.1187, 0.8734, 0.3452], ["O", 0.7898, 0.1262, 0.9063], ["Si", 0.7162, 0.1853, 0.4767], ["O", 0.3012, 0.8224, 0.518], ["O", 0.2334, 0.7376, 0.7168], ["O", 0.1707, 0.4455, 0.369], ["Si", 0.4325, 0.4424, 0.4462], ["Al", 0.1866, 0.766, 0.4704], ["Al", 0.8613, 0.0485, 0.6243], ["O", 0.9062, 0.5161, 0.5786], ["Si", 0.3347, 0.2567, 0.2589], ["Si", 0.9184, 0.0328, 0.7999], ["Si", 0.2122, 0.6202, 0.2486], ["O", 0.4585, 0.2441, 0.696], ["O", 0.7059, 0.2277, 0.4208], ["O", 0.1429, 0.8432, 0.7926], ["O", 0.5188, 0.8535, 0.4545], ["O", 0.8541, 0.123, 0.3764], ["O", 0.1271, 0.4621, 0.2693], ["Si", 0.1667, 0.8169, 0.8498], ["Al", 0.1657, 0.5672, 0.7434], ["O", 0.6552, 0.6467, 0.5162], ["Si", 0.4464, 0.3148, 0.3535], ["Al", 0.5853, 0.8007, 0.6057], ["O", 0.6705, 0.8641, 0.3795], ["O", 0.7925, 0.8627, 0.7964], ["O", 0.6479, 0.4238, 0.5581], ["O", 0.4523, 0.3852, 0.4977], ["O", 0.1155, 0.673, 0.2212], ["Al", 0.8445, 0.4826, 0.7431], ["Al", 0.6163, 0.8435, 0.7884], ["O", 0.4247, 0.4794, 0.6719], ["O", 0.2845, 0.7155, 0.2973], ["Si", 0.1087, 0.323, 0.6616], ["O", 0.5637, 0.8465, 0.2896], ["O", 0.9509, 0.2139, 0.6488], ["O", 0.8378, 0.946, 0.2987], ["O", 0.9747, 0.9897, 0.3908], ["Al", 0.7603, 0.9373, 0.5178], ["O", 0.8924, 0.5113, 0.6817], ["O", 0.1777, 0.2163, 0.6824], ["Si", 0.0715, 0.3787, 0.3214], ["O", 0.5816, 0.8859, 0.7312], ["O", 0.1883, 0.6376, 0.4341], ["O", 0.805, 0.3319, 0.5079], ["O", 0.5883, 0.1693, 0.8382], ["Al", 0.7894, 0.2373, 0.3667], ["Si", 0.3706, 0.5147, 0.6233], ["O", 0.4097, 0.6632, 0.3819], ["O", 0.0988, 0.8451, 0.4505], ["Si", 0.7994, 0.4643, 0.5325], ["O", 0.5876, 0.861, 0.5462], ["Al", 0.6761, 0.3649, 0.827], ["O", 0.3068, 0.1379, 0.8319], ["O", 0.3279, 0.6352, 0.2084], ["O", 0.8384, 0.6992, 0.4064], ["O", 0.081, 0.6558, 0.8657], ["O", 0.1033, 0.416, 0.8679], ["Al", 0.827, 0.9897, 0.4211], ["Al", 0.4146, 0.0585, 0.8245], ["O", 0.8279, 0.3602, 0.8488], ["O", 0.3743, 0.3851, 0.7655], ["O", 0.2166, 0.0945, 0.2706], ["O", 0.6647, 0.6761, 0.3207], ["O", 0.9294, 0.7276, 0.6314], ["O", 0.371, 0.3515, 0.3096], ["O", 0.2053, 0.4045, 0.6142], ["O", 0.7994, 0.8508, 0.468], ["O", 0.3456, 0.4547, 0.8515], ["O", 0.7839, 0.5578, 0.7908], ["O", 0.5602, 0.653, 0.7896], ["O", 0.4267, 0.9179, 0.659], ["O", 0.7918, 0.0783, 0.474], ["Si", 0.4285, 0.8583, 0.3068], ["Si", 0.6876, 0.8308, 0.3176], ["Al", 0.6879, 0.5899, 0.3694], ["O", 0.139, 0.4369, 0.7023], ["O", 0.1296, 0.6599, 0.6266], ["O", 0.5583, 0.3938, 0.8587], ["O", 0.3805, 0.3209, 0.4054], ["Al", 0.4782, 0.9083, 0.5096], ["Si", 0.261, 0.5581, 0.4101], ["O", 0.4589, 0.9113, 0.3639], ["Al", 0.2523, 0.0002, 0.3132], ["Al", 0.0201, 0.8533, 0.3975], ["O", 0.2385, 0.2044, 0.9058], ["O", 0.835, 0.1167, 0.8026], ["Si", 0.5097, 0.8235, 0.3985], ["Al", 0.3816, 0.3173, 0.8659], ["O", 0.0027, 0.5057, 0.774], ["O", 0.4045, 0.6816, 0.6275], ["Si", 0.9632, 0.5982, 0.6307], ["O", 0.0655, 0.2326, 0.3089], ["Si", 0.546, 0.1913, 0.7264], ["O", 0.0096, 0.064, 0.7502], ["O", 0.3386, 0.8962, 0.8543], ["O", 0.4132, 0.1528, 0.3419], ["Al", 0.3676, 0.3306, 0.706], ["Si", 0.8286, 0.7722, 0.6583], ["Al", 0.0013, 0.4905, 0.8396], ["O", 0.5937, 0.9268, 0.839], ["O", 0.5721, 0.0901, 0.5052], ["O", 0.1218, 0.9127, 0.8843], ["O", 0.9252, 0.3741, 0.3341], ["Al", 0.2897, 0.7465, 0.6533], ["O", 0.6977, 0.743, 0.625], ["O", 0.4603, 0.5176, 0.5773], ["O", 0.6721, 0.3213, 0.7585], ["O", 0.8305, 0.5839, 0.4893], ["O", 0.3164, 0.4898, 0.4519], ["O", 0.6773, 0.9649, 0.6411], ["O", 0.3995, 0.9779, 0.2812], ["O", 0.2968, 0.5865, 0.7833], ["Si", 0.5778, 0.9745, 0.6848], ["Si", 0.5562, 0.492, 0.5394], ["O", 0.4813, 0.2567, 0.2455], ["H", 0.0537, 0.6893, 0.2416], ["H", 0.7632, 0.2659, 0.2895], ["H", 0.1974, 0.3257, 0.2278], ["H", 0.3575, 0.566, 0.2107], ["H", 0.8312, 0.21, 0.9259], ["H", 0.5007, 0.8927, 0.8536], ["H", 0.2056, 0.4352, 0.8601], ["H", 0.0989, 0.4139, 0.9035]]}, "structure_after_r2scan": {"lattice_angstrom": [[10.97, 0.0, 0.0], [-5.485, 9.5, 0.0], [0.0, 0.0, 27.227]], "sites_fractional": [["W", 0.1897, 0.6939, 0.0546], ["S", 0.8567, 0.3607, 0.9972], ["S", 0.8573, 0.3613, 0.1122], ["W", 0.3568, 0.0273, 0.0549], ["S", 0.0238, 0.6949, 0.9967], ["S", 0.0228, 0.694, 0.1119], ["W", 0.1916, 0.1951, 0.0549], ["S", 0.8576, 0.862, 0.9969], ["S", 0.8571, 0.8608, 0.1123], ["W", 0.3576, 0.5283, 0.0546], ["S", 0.0247, 0.1937, 0.9973], ["S", 0.0246, 0.1947, 0.1126], ["W", 0.5228, 0.86, 0.0552], ["S", 0.1902, 0.5272, 0.9968], ["S", 0.1895, 0.5267, 0.1118], ["W", 0.5245, 0.3611, 0.0545], ["S", 0.1908, 0.0281, 0.9976], ["S", 0.1903, 0.0276, 0.1126], ["W", 0.6907, 0.6947, 0.0544], ["S", 0.3585, 0.3625, 0.9973], ["S", 0.359, 0.3623, 0.112], ["W", 0.8572, 0.0278, 0.055], ["S", 0.5237, 0.6948, 0.9969], ["S", 0.5244, 0.6938, 0.1124], ["W", 0.69, 0.1937, 0.0549], ["S", 0.3569, 0.8607, 0.9972], ["S", 0.3559, 0.8599, 0.1126], ["W", 0.8569, 0.5279, 0.0543], ["S", 0.5236, 0.1935, 0.9969], ["S", 0.5236, 0.1942, 0.1124], ["W", 0.0237, 0.861, 0.0546], ["S", 0.6902, 0.5278, 0.9967], ["S", 0.6907, 0.528, 0.1121], ["W", 0.0236, 0.3602, 0.0546], ["S", 0.6888, 0.0257, 0.998], ["S", 0.6901, 0.0273, 0.1129], ["O", 0.0221, 0.0654, 0.8423], ["O", 0.4179, 0.0486, 0.7596], ["O", 0.6314, 0.1385, 0.6961], ["O", 0.5858, 0.5596, 0.4289], ["O", 0.7892, 0.7209, 0.7132], ["Al", 0.2373, 0.8991, 0.7405], ["O", 0.8651, 0.0019, 0.5655], ["O", 0.6726, 0.1833, 0.307], ["O", 0.9335, 0.9577, 0.661], ["O", 0.6048, 0.4022, 0.3533], ["Si", 0.746, 0.6653, 0.4651], ["Al", 0.7526, 0.1737, 0.8489], ["Al", 0.5062, 0.1491, 0.2872], ["Si", 0.1595, 0.0775, 0.8689], ["Al", 0.7347, 0.6868, 0.7738], ["Si", 0.0692, 0.0466, 0.7004], ["O", 0.1608, 0.973, 0.7035], ["Al", 0.9514, 0.0659, 0.3367], ["O", 0.2605, 0.3049, 0.2193], ["Si", 0.3879, 0.521, 0.7966], ["O", 0.1136, 0.8571, 0.3482], ["O", 0.8415, 0.1753, 0.9018], ["Si", 0.7088, 0.1767, 0.4763], ["O", 0.2946, 0.8133, 0.5173], ["O", 0.2304, 0.7419, 0.7165], ["O", 0.1612, 0.4358, 0.3678], ["Si", 0.422, 0.4303, 0.4463], ["Al", 0.18, 0.7566, 0.4697], ["Al", 0.858, 0.0479, 0.6236], ["O", 0.8993, 0.5114, 0.5786], ["Si", 0.3159, 0.237, 0.2606], ["Si", 0.9114, 0.0343, 0.7993], ["Si", 0.2219, 0.6032, 0.2471], ["O", 0.4529, 0.2437, 0.6977], ["O", 0.6993, 0.2191, 0.4204], ["O", 0.1386, 0.8465, 0.7935], ["O", 0.5131, 0.8425, 0.4542], ["O", 0.8433, 0.109, 0.3754], ["O", 0.1107, 0.4514, 0.2685], ["Si", 0.1625, 0.8236, 0.8512], ["Al", 0.1629, 0.5708, 0.7432], ["O", 0.6459, 0.6395, 0.5155], ["Si", 0.4364, 0.3005, 0.354], ["Al", 0.5816, 0.8001, 0.6064], ["O", 0.6639, 0.8504, 0.3792], ["O", 0.787, 0.8643, 0.796], ["O", 0.6404, 0.4182, 0.5586], ["O", 0.4425, 0.3778, 0.4988], ["O", 0.15, 0.67, 0.2126], ["Al", 0.8417, 0.4843, 0.7437], ["Al", 0.6094, 0.8433, 0.7886], ["O", 0.421, 0.4797, 0.6732], ["O", 0.2847, 0.7008, 0.2962], ["Si", 0.1048, 0.3233, 0.6621], ["O", 0.5634, 0.8433, 0.2894], ["O", 0.9479, 0.2131, 0.6482], ["O", 0.8349, 0.9314, 0.2992], ["O", 0.9688, 0.9798, 0.391], ["Al", 0.7541, 0.9301, 0.5175], ["O", 0.8871, 0.5105, 0.6817], ["O", 0.1738, 0.2176, 0.6829], ["Si", 0.0601, 0.3687, 0.3205], ["O", 0.5788, 0.8864, 0.7305], ["O", 0.1826, 0.6294, 0.4333], ["O", 0.7952, 0.323, 0.5084], ["O", 0.5913, 0.1751, 0.8404], ["Al", 0.7789, 0.2235, 0.3658], ["Si", 0.3673, 0.5141, 0.6242], ["O", 0.4036, 0.6499, 0.382], ["O", 0.0854, 0.8305, 0.4523], ["Si", 0.7911, 0.4567, 0.5327], ["O", 0.5819, 0.8555, 0.5463], ["Al", 0.6719, 0.3722, 0.8268], ["O", 0.3068, 0.1424, 0.8333], ["O", 0.3458, 0.6018, 0.2157], ["O", 0.827, 0.6891, 0.4062], ["O", 0.0764, 0.6626, 0.8667], ["O", 0.0965, 0.4179, 0.8668], ["Al", 0.8196, 0.9793, 0.4205], ["Al", 0.4169, 0.0639, 0.8273], ["O", 0.8274, 0.3717, 0.8456], ["O", 0.3647, 0.3845, 0.7666], ["O", 0.1992, 0.0757, 0.2741], ["O", 0.6531, 0.6622, 0.3199], ["O", 0.9253, 0.726, 0.6304], ["O", 0.3571, 0.3347, 0.3108], ["O", 0.2022, 0.4041, 0.6148], ["O", 0.7921, 0.8424, 0.4678], ["O", 0.3447, 0.4628, 0.8525], ["O", 0.7775, 0.5592, 0.79], ["O", 0.5557, 0.6526, 0.7882], ["O", 0.4243, 0.9177, 0.6573], ["O", 0.7846, 0.0699, 0.4733], ["Si", 0.4237, 0.8467, 0.3064], ["Si", 0.6823, 0.8192, 0.3169], ["Al", 0.6766, 0.578, 0.369], ["O", 0.1333, 0.4381, 0.7024], ["O", 0.1248, 0.6576, 0.6267], ["O", 0.5534, 0.3975, 0.8589], ["O", 0.3725, 0.3065, 0.4065], ["Al", 0.4715, 0.8984, 0.5088], ["Si", 0.2526, 0.547, 0.409], ["O", 0.452, 0.8977, 0.3638], ["Al", 0.2428, 0.9832, 0.3147], ["Al", 0.0106, 0.841, 0.3985], ["O", 0.2302, 0.2121, 0.9048], ["O", 0.8273, 0.118, 0.8022], ["Si", 0.5035, 0.8104, 0.3983], ["Al", 0.3774, 0.3235, 0.867], ["O", 0.0021, 0.5137, 0.774], ["O", 0.4009, 0.6807, 0.628], ["Si", 0.9579, 0.5957, 0.6306], ["O", 0.0533, 0.222, 0.3081], ["Si", 0.5418, 0.1911, 0.7275], ["O", 0.9995, 0.0663, 0.7486], ["O", 0.3337, 0.9016, 0.8562], ["O", 0.4048, 0.139, 0.3423], ["Al", 0.3625, 0.3307, 0.7074], ["Si", 0.8271, 0.7734, 0.6578], ["Al", 0.0023, 0.4996, 0.8404], ["O", 0.5816, 0.9158, 0.8401], ["O", 0.564, 0.0802, 0.5042], ["O", 0.1166, 0.919, 0.8849], ["O", 0.9143, 0.3628, 0.3348], ["Al", 0.2852, 0.7474, 0.6532], ["O", 0.6944, 0.7429, 0.6251], ["O", 0.4568, 0.515, 0.5784], ["O", 0.6688, 0.3214, 0.7589], ["O", 0.8192, 0.5734, 0.4889], ["O", 0.3036, 0.4751, 0.451], ["O", 0.6746, 0.9658, 0.6407], ["O", 0.3889, 0.9634, 0.2817], ["O", 0.295, 0.5918, 0.7827], ["Si", 0.5742, 0.9751, 0.6843], ["Si", 0.5483, 0.486, 0.5397], ["O", 0.4624, 0.239, 0.2459], ["H", 0.0756, 0.6823, 0.2256], ["H", 0.7526, 0.2548, 0.2884], ["H", 0.1626, 0.2766, 0.2245], ["H", 0.3423, 0.5117, 0.2136], ["H", 0.7882, 0.1641, 0.9311], ["H", 0.4892, 0.8796, 0.8547], ["H", 0.2002, 0.4434, 0.8638], ["H", 0.0499, 0.3462, 0.8924]]}, "definitions": "The barrier for holes is the channel's valence edge less the insulator's, and that for electrons is the insulator's conduction edge less the channel's. By our own rule, the glass's valence edge passes over one filled level for every 20 anions, which in oxides usually puts it 0.2 to 0.7 eV under the highest, and with nitrogen can put it further. Its conduction edge passes over up to as many empty levels that are spread over fewer than ten atoms.", "run_times": ["r²SCAN and HSE06 on the channel in our DFT code, 2 runs (3 to 12 atoms): 22 to 28 s each on 16 vCPUs (AMD EPYC, Intel Xeon).", "melt, quench and vibrations of the glass with PET-MAD, 6 runs (121 atoms): 1,973 to 2,787 s each on 4 vCPUs (AMD EPYC).", "r²SCAN relaxation of the glass in our DFT code, 6 runs (121 atoms): 88 to 274 s each on 16 vCPUs (AMD EPYC).", "levels of the glass in our DFT code, once with HSE06 and twice with dielectric-dependent PBE0, 6 runs (121 atoms): 221 to 248 s each on 16 vCPUs (AMD EPYC).", "melt and quench of the film with PET-MAD, 16 runs (144 atoms): 880 to 1,830 s each on 4 vCPUs (AMD EPYC, Intel Xeon).", "relaxation of the sheet on the film with PET-MAD and D3, 16 runs (180 atoms): 445 to 787 s each on 4 vCPUs (AMD EPYC).", "r²SCAN+rVV10 relaxation of the stack in our DFT code, 16 runs (180 atoms): 59 to 213 s each on 16 vCPUs (AMD EPYC, Intel Xeon)."]}